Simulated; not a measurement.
{"formula": "CeFe4P12", "space_group": "Im-3", "property": "point defect", "of": {"defect": "Fe vacancy"}, "method": {"name": "HSE06 supercell at one k-point, with the atoms held where r²SCAN left them after a search in PBEsol, and corrected for its size", "program": "VASP 6.6.1, with our DFT code for the band gap and the permittivities, and pydefect 0.10.1 for the correction"}, "notes": ["VASP then ran HSE06 on six of the defect's structures and on the perfect cell, with the atoms held. Those are the states that were stable in r²SCAN or might become so, and the hybrid hasn't tested any other charge. The valence-band top is the perfect cell's highest level, moved by r²SCAN's step from its k-point to the true top, and the gap of 1.2 eV is HSE06's by our DFT code.", "The remaining notes are on the crystal's structure and ground state.", "r²SCAN leaves the 4f electron of trivalent Ce at the Fermi level, which can make an insulator a metal. A partly filled 4f shell has several states in r²SCAN, and a calculation can end in one that is up to 0.1 eV per atom above the lowest."], "caution": "Some of these results are doubtful; see the notes after them.", "structure": {"cell": {"a": 7.761}, "sites": [["Ce", "2a", 0, 0, 0], ["Fe", "8c", 0.25, 0.25, 0.25], ["P", "24g", 0, 0.151, 0.3513]], "relaxed_in": "r²SCAN", "starting_structure": "a calculated one from the Materials Project"}, "values": {"stable_charges": null, "transition_levels": null}, "ground_state": {"method": "r²SCAN", "program": "our DFT code", "energy_above_hull_meV_per_atom": 0, "magnetic_order": "none"}, "notes_on_the_results": {"notes": ["Charges from +4 to −2 were calculated, in a supercell of 68 atoms whose images lie 11.0 Å apart. There, at one mean-value k-point, away from Γ, VASP relaxed 21 defect structures with PBEsol, and then, with r²SCAN, the best at each charge that the defect held. A relaxation stops, often at its first step in the second functional, once it is predicted to gain under 4 meV more in the first or 8 meV in the second, and that gain is counted. One that runs out of steps may have up to 50 meV left. The size correction (after Kumagai and Oba) uses a static permittivity of 38.", "Its levels in HSE06 aren't settled, since not every run finished soundly.", "Counting from the valence-band top, the study from r²SCAN's energies, in the same gap, has (+4/+2) at 0.08 eV; (+2/0) unsettled at 0.74 eV. Not all of that study's levels are settled.", "These further numbers aren't settled. By HSE06's own states, at +4, +3, +2, 0 and −2, the charge is 0 throughout the gap. The energy of so spread a hole depends on the cell. At its one k-point, the perfect crystal's highest filled level lies 0.30 eV below the valence-band top, and the hole gains up to 0.14 eV by exchange with itself.", "The remaining notes are on the crystal's structure and ground state.", "At its size, the gap in r²SCAN is typically 20 to 40% too narrow, by our tests, and can be under half the real one."], "on_the_method": {"known_error": "This sort of defect wasn't checked systematically, but donors' levels deeper than 0.1 eV were 0.3 eV from measured ones on average, and anion vacancies' 0.5 eV."}}, "run_times": {"this_property": ["Our DFT code, r²SCAN single point (17 atoms, 4×4×4 k-mesh): 22 s on 4 vCPUs (Intel Xeon Platinum 8175M).", "Our DFT code, HSE06 single point with band energies (17 atoms, 4×4×4 k-mesh, bands at 1 k-point): 54 s on 16 vCPUs (Intel Xeon).", "Our DFT code, r²SCAN single point with band energies (17 atoms, 5×5×5 k-mesh, bands at 4 k-points): 10 s on 4 vCPUs (Intel Xeon).", "Our DFT code, r²SCAN DFPT Γ-point phonons, permittivity and Born charges with their ground state (17 atoms, 6×6×6 k-mesh, 8×8×8 k-mesh for the field's response in a reduced basis): 9.9 min on 16 vCPUs (AMD EPYC).", "pydefect, finite-size charge corrections, 27 runs: 2 to 4 s each on 4 vCPUs, summing to 65 s.", "Its runs, timed or not, include those on the perfect crystal, and the semilocal search for the defect's structures."]}}